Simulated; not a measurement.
{"formula": "HgH2F3", "space_group": "P2_1/m", "property": "optical response and colour of a metal", "method": {"name": "r²SCAN+rVV10", "program": "dft", "known_error": "In our tests on 21 metals, its reflectance near 633 nm missed the measured one by 4 percentage points in the median, but by 19 to 28 in copper, TiN and AuAl₂, and in an earlier test by 38 in VN."}, "notes": ["The spectrum is that of independent particles, without local fields or spin–orbit coupling. The free electrons' damping isn't calculated, but taken as 0.1 eV. The transitions between bands are smeared by 0.1 eV, and their lifetimes, which would smooth peaks and dips, are left out.", "A reflectance is a flat surface's at normal incidence, and the colour is that of its mirror reflection in daylight. They and ε are means over polarisations. The film is free-standing and has that mean ε, and the sunlight is AM1.5G. The sphere is far smaller than the wavelength, and a value for a range is a mean over photon energy.", "The lowest plasmon is taken as the first energy at which ε₁ rises through zero with an ε₂ under 2, or under 5 if that zero is sharp. The strongest peak of energy loss can lie far higher."], "caution": "Some of these results are doubtful; see the notes after them.", "structure": {"cell": {"a": 5.558, "b": 3.308, "c": 7.715, "beta": 96.75}, "sites": [["Hg", "2e", 0.1884, 0.25, 0.0559], ["H", "2e", 0.7197, 0.25, 0.2882], ["H", "2e", 0.7669, 0.25, 0.5609], ["F", "2e", 0.5849, 0.25, 0.1336], ["F", "2e", 0.697, 0.25, 0.6713], ["F", "2e", 0.8495, 0.25, 0.3906]], "relaxed_in": "r²SCAN+rVV10", "starting_structure": "a calculated one from the Alexandria database"}, "values": {"unscreened_plasma_energy_of_free_electrons_eV": 2.57, "least_unscreened_plasma_energy_over_polarisations_eV": 0.07, "polarisation_of_plasmon_and_onset": "in the direction in which the crystal conducts best", "lowest_plasmon_eV": 2.81, "interband_onset_eV": 8.01, "width_of_clear_window_above_plasmon_eV": 5.2, "reflectance_percent": {"450 nm": 28, "550 nm": 36, "633 nm": 37, "650 nm": 37}, "permittivity_at_633_nm": {"ε1": 1.4, "ε2": 0.11}, "interband_ε2": {"0.5 eV": 0.01, "0.75 eV": 0.01, "1 eV": 0.01, "1.25 eV": 0.01, "1.5 eV": 0.01, "2 eV": 0.02, "3 eV": 0.06, "5 eV": 1.8}, "colour_CIELAB": {"L*": 66, "a*": -5, "b*": 14, "C*": 15}, "sunlight_absorbed_by_an_opaque_piece_percent": 66, "daylight_through_a_10_nm_film_percent": 99, "width_of_hyperbolic_range_eV": 2.46, "absorption_of_a_small_sphere_in_water_um2_per_um3": {"400 to 700 nm": 18, "700 to 1350 nm": 7.8}, "mean_interband_ε2_from_800_to_2500_nm": 0.01}, "ground_state": {"method": "r²SCAN+rVV10", "program": "dft", "energy_above_hull_meV_per_atom": 34, "magnetic_order": "none"}, "notes_on_the_results": {"notes": ["The free electrons' plasma energy is 2.57 eV (4.4 along b, 0.1 at 7° from a and 0.1 nearly perpendicular to the ab plane). The plasmon is given for light polarised in the direction in which the crystal conducts best. With the transitions between bands, the lowest plasmon lies at 2.81 eV, where that polarisation's ε₁ rises through zero and ε₂, with the free electrons' part, is 0.09.", "Up to 8 eV, the mean ε₂ of the transitions between bands has local peaks of 3.3 at 4.2 eV, 1.9 at 5.1 eV and 2.9 at 7.3 eV. For light polarised in the direction in which the crystal conducts best, the ε₂ of the transitions between bands first reaches 1 at 8.01 eV. It stays under 1 from the plasmon up to 8.01 eV, which is a clear window of 5.20 eV.", "At 633 nm, by axis, ε is −2.7 + 0.26i along b, 2.9 + 0.00i at 14° from c and 4.0 + 0.06i at 20° from a. Depending on the polarisation, the reflectance runs from 7 to 92%, a contrast of 85 points.", "Between 0.5 and 5 eV, a small sphere of it in water absorbs with its most prominent peak at 1.82 eV, where its cross-section for each volume is 199 μm² per μm³ and ε is −3.5 + 0.33i for the polarisation that absorbs most. The sphere's plasmon needs ε₁ near −3.5 and a small ε₂.", "From 0.3 eV, the lowest energy that is looked at, to 2.76 eV the crystal is hyperbolic: ε₁ is negative for one polarisation and positive for another, and in both larger in size than ε₂. The loss matters least at 1.65 eV, where ε is −4.8 + 0.44i along b and 2.8 + 0.00i at 14° from c. Its upper end is set by the negative ε₁, and just beyond it ε is −0.08 + 0.09i along b.", "Local fields would change ε most for light polarised perpendicular to its chains. Its free electrons move almost only along one direction. Such a metal often opens a gap by a Peierls distortion, which needs a larger cell or less symmetry than the relaxation allows.", "The remaining notes are on the crystal's structure and ground state.", "The ground state's bands, in r²SCAN+rVV10, touch or overlap only slightly, and that functional can close a real gap."]}, "run_times": {"this_property": ["r²SCAN+rVV10 single point with independent-particle optics (12 atoms, 440 k-points, 220-point k-mesh for the optics, 90 bands, k·p interpolation between the k-points): 21 s on 16 vCPUs (Intel Xeon)."]}}